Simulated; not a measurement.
{"formula": "Tb6FeBi2", "space_group": "P-62m", "property": "a calculation that gave no result", "of": {"calculation": "a slab", "settings": {"faces": 3, "most_electrons": 2100, "hybrid_electrons": 1200, "states": true, "thickness": 12, "hybrid": false}, "face": "(1 1 -2 0)"}, "method": {"name": "a slab, for the crystal as relaxed in r²SCAN+rVV10", "program": "our DFT code"}, "notes": ["The remaining notes are on the crystal's structure and ground state.", "Tb is calculated as trivalent, with its 4f electrons held in the core, so their moment and levels are left out. Its PAW file is pslibrary's, regenerated with an added f projector that was set by agreement with VASP.", "r²SCAN puts the magnetic metals Cr, Fe and Co too low in energy beside many of their compounds, so one that has been made can seem unstable, most of all where that element is among its competing phases.", "r²SCAN+rVV10 can give a metal moments that are too large, or that the real one lacks, and can choose the wrong order."], "caution": "The crystal's structure or ground state is in some doubt; see the notes after the results.", "structure": {"cell": {"a": 8.334, "c": 4.172}, "sites": [["Tb", "3f", 0.4, 0, 0], ["Tb", "3g", 0.7654, 0, 0.5], ["Fe", "1a", 0, 0, 0], ["Bi", "2d", "1/3", "2/3", 0.5]], "relaxed_in": "r²SCAN+rVV10", "starting_structure": "a calculated one from the Materials Project"}, "ground_state": {"method": "r²SCAN+rVV10", "program": "our DFT code", "energy_above_hull_meV_per_atom": 19, "magnetic_order_without_4f_moments": "antiferromagnetic", "kind_of_order_is_decided_in_this_method": false}, "notes_on_the_results": {"notes": ["The slab of (1 1 -2 0) gave no values. A run needed more time or memory than it was given.", "The remaining notes are on the crystal's structure and ground state.", "The magnetic order is undecided, since the lowest states are too close to rank with confidence.", "In its magnetic order, a distortion shifts atoms by up to 0.07 Å, which is averaged out in the structure that is given.", "Its lanthanide's own metal may have a lower magnetic order or stacking than we have counted, which could raise the energy above the hull slightly."]}, "run_times": {"this_calculation": ["The learned potential PET-OMat, first guess at the structure, which DFT may not use (36 atoms): 15 s on 4 vCPUs (AMD EPYC).", "The learned potential PET-OMat, screening and relaxations of candidate slabs, 5 runs: from 8 s (at most 96 atoms) to 2.2 min (at most 112 atoms, 2 faces) on 16 vCPUs, summing to 5.8 min.", "Our DFT code, r²SCAN+rVV10 relaxation in a fixed cell, 2 runs (36 atoms, 45 k-points, spin-polarised, cell with vacuum): 6.6 min (6 steps) and 10 min (5 steps) on 16 vCPUs (AMD EPYC).", "Our DFT code, r²SCAN+rVV10 relaxation in a fixed cell, 2 runs (spin-polarised, cell with vacuum, 7 steps): 26 min (72 atoms, 18 k-points) and 34 min (108 atoms, 10 k-points) on 32 vCPUs (AMD EPYC).", "Our DFT code, r²SCAN+rVV10 single point, 4 runs (36 atoms, spin-polarised): from 12 min to 29 min (both of those: 91 k-points, cell with vacuum) on 16 vCPUs (AMD EPYC), summing to 86 min.", "Our DFT code, r²SCAN+rVV10 single point (108 atoms, 14 k-points, spin-polarised, cell with vacuum): 22 min on 32 vCPUs (AMD EPYC).", "Our DFT code, r²SCAN+rVV10 single point, with its SCF unconverged, 2 runs (72 atoms, 26 k-points, spin-polarised, cell with vacuum): 2.0 to 4.1 h each on 32 vCPUs (AMD EPYC).", "Our DFT code, r²SCAN+rVV10 single point, out of memory (72 atoms, 26 k-points, spin-polarised, cell with vacuum): 8 s on 32 vCPUs (AMD EPYC).", "Together these used 268 vCPU-hours."]}}